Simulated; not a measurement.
{"formula": "Cs2CuAsO4", "space_group": "P2_1/m", "property": "spin–orbit splittings at the band edges", "method": {"name": "r²SCAN with spin–orbit coupling", "program": "dft", "known_error": "In our tests on 11 semiconductors with no atom heavier than tellurium, r²SCAN's split-off energies were typically 5% under the measured ones (in Carrier and Wei, arXiv:cond-mat/0403409), while its gaps are usually too narrow, and its spin splittings have had only one test against measurement (Sakano et al., arXiv:1205.3005)."}, "notes": ["The bands, and so the gap, were made self-consistent with spin–orbit coupling, with no atom moved.", "The crystal has an inversion, which with time reversal keeps every level twofold, so no band's spins are split.", "The remaining notes are on the crystal's structure and ground state.", "r²SCAN puts Cu's and Ag's filled d levels too high, so such a compound's gap is typically 0.8 to 1.5 eV too narrow, and can close."], "values": {"r²SCAN_gap_without_the_coupling_eV": 2.61, "r²SCAN_gap_with_the_coupling_eV": 2.6, "valence_top_at": "Γ", "conduction_bottom_at": "Γ", "valence_spin_splitting_meV": 0, "valence_spin_splitting_coefficient_α_eV_Å": 0, "conduction_spin_splitting_meV": 0, "conduction_spin_splitting_coefficient_α_eV_Å": 0}, "structure": {"cell": {"a": 6.471, "b": 6.252, "c": 8.51, "beta": 100.05}, "sites": [["Cs", "2e", 0.199, 0.25, 0.5217], ["Cs", "2e", 0.5579, 0.25, 0.1725], ["Cu", "2a", 0, 0, 0], ["As", "2e", 0.7545, 0.25, 0.7304], ["O", "2e", 0.5407, 0.25, 0.8165], ["O", "2e", 0.7015, 0.25, 0.5304], ["O", "4f", 0.0943, 0.5256, 0.2133]], "relaxed_in": "r²SCAN", "starting_structure": "a guess, made by putting other elements into another crystal's structure, and relaxing or resizing it with learned potentials"}, "ground_state": {"method": "r²SCAN", "program": "dft", "energy_above_hull_meV_per_atom": 0, "magnetic_order": "none"}, "notes_on_the_results": {"notes": ["Without the coupling, neither edge is a threefold level that lies clear of the other bands, so no split-off energy is given."]}, "run_times": {"this_property": ["r²SCAN+SOC single point with band energies (16 atoms, 30 k-points, with a search for the band edges over many further k-points): 23 s on 16 vCPUs (Intel Xeon)."]}}